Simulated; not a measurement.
{"step": "NH2* → NH* + H*", "face": "NiAl(110)", "about": "Part of a network of reactions for the thermal atomic layer deposition of NiAl on itself. The slab was cut from the crystal at rev-vdW-DF2's lattice (a = 2.881 Å), and is 6.2 Å thick, with its lowest 50% of atoms held and Al and Ni outermost. In rev-vdW-DF2 it had the lowest surface energy of 8 endings of 5 low-index faces that aren't polar, each in its smallest cell, at chemical potentials midway between those of the film's equilibria with its two neighbouring solids. In rev-vdW-DF2's tests of this slab with Cl, CO and an adatom, a finer k-mesh than the energies' moved an energy of adsorption by up to 0.02 eV (1.2%), a wider cell (where the site was the same) by 0.01 eV (1.1%), and more held layers by 0.04 eV (2.9%), where the percentages are of those energies' mean size.", "method": "Plane-wave PAW DFT in our DFT code. rev-vdW-DF2 made the structures and vibrations, from starts that learned potentials proposed, and r²SCAN+rVV10, optB88-vdW and RPBE are single points on those structures. optB88-vdW is close kin to rev-vdW-DF2, so their agreement shows little, and RPBE has no dispersion, so it binds large fragments too weakly. A star marks what is adsorbed. Each fragment is alone in its cell on a clean face, where a film that grows is crowded and rough. Energies are electronic, with no zero-point energy unless they say so. The slab is Al32Ni32, with its lowest 32 atoms held, in a cell of 0.94 nm² by 22.5 Å, with a dipole correction. Its k-mesh is 2×2 shifted for structures and 3×3 for energies, which are extrapolated from a Gaussian smearing of 0.2 eV. Each energy had a search for lower electronic states. rev-vdW-DF2's also tested for a magnet, and the other methods have spin only where it found one. Wavenumbers are with the slab held still, so by the reduced mass the stretch of a bond to one of its atoms is too low, by up to about half where that atom is much the lighter. Reactants and products are each at their lowest found, and apart, from runs that aren't among those timed here. Atoms count as bonded within 1.22 times the sum of their covalent radii plus 0.1 Å, and hollows of different stacking aren't told apart.", "search": "The learned potential PET-MAD began 18 scans and 40 guesses with the bonds half made, and refined the lowest, which it also tried at 24 other places. Another learned potential climbed from 32 copies of the lowest tops. DFT tried 3 of the lowest paths, and a lower one may exist. Moves between sites and conformers are taken to be faster than the step. One calculator jumped between all these structures, which is the likely cause of any warning on its trajectory's energy.", "known_errors": ["Against 15 barriers of small molecules on Ru, Rh, Ir and NiAl, derived from measurements (three are those of functionals that match molecular beams, one of them RPBE), the mean absolute error was 0.41 eV (46% of the mean size) in rev-vdW-DF2, 0.50 (55%) in r²SCAN+rVV10, 0.35 (39%) in optB88-vdW and 0.16 (18%) in RPBE. On average rev-vdW-DF2 put the 7 from the gas 0.56 eV (77%) too low, the 5 splittings on the surface 0.29 eV (31%) too low and the 3 recombinations 0.28 eV (22%) too high. In rev-vdW-DF2, 29 differences between them of over 0.2 eV (0.87 on average) were 58% off, and 86% had the right sign. So rev-vdW-DF2 missed our pass mark (0.2 eV and 25%, with differences under 50% off and 85% right in sign). RPBE met it. Trends between faces are barely tested. No measured case had a halogen, a precursor or a large ligand, or was on Mo or a silicide.", "A random 162 steps were searched again on PET-MAD alone, about three times as hard and from another seed. In rev-vdW-DF2 its top was over 0.1 eV lower (about 14% of a typical barrier) in 24, and that much higher in 11. Only 10 of the lower ones were converged saddles that lead to the products, and those were at most 0.5 eV lower.", "As a test of the program alone, VASP made r²SCAN+rVV10 single points on the same structures for 1099 steps of smaller fragments without spin. Its barriers differed from our DFT code's by a mean 0.004 eV (0.6% of their mean size), and by at most 0.03."], "outcome": "The top is a saddle that was converged on DFT's forces, with a negative curvature along its mode. DFT relaxations from its two sides gave the structures before and after it. Those could stop at 0.05 eV/Å, so either may be a shelf and no true minimum.", "top_above_the_reactants_eV": {"rev-vdW-DF2": 0.97, "r²SCAN+rVV10": 0.89, "optB88-vdW": 1.03, "RPBE": 1.09, "range": "0.20 eV, 20% of their mean size (0.14 eV without RPBE)"}, "reaction_energy_eV": {"rev-vdW-DF2": -0.17, "r²SCAN+rVV10": -0.35, "optB88-vdW": -0.14, "RPBE": -0.01, "range": "0.34 eV, 203% of their mean size (0.21 eV without RPBE)", "signs": "too near zero to tell"}, "rates": {"about": "By transition-state theory, at kT/h over the highest in free energy of the top and the two sides, with no tunnelling, diffusion or count of equivalent paths. Where two fragments meet, a constant is per site, and is to be multiplied by both coverages. The adsorbate's atoms vibrate harmonically on a rigid slab, with imaginary modes and those under 50 cm⁻¹ raised to that, which understates the entropy of what is loosely bound.", "°C": [200, 300, 400], "forward": {"rev-vdW-DF2_zero_point_change_to_the_top_eV": -0.21, "rev-vdW-DF2_prefactor_over_the_top_at_300_°C_per_s": "6.2e+12", "log10_rate_constant_per_s": {"rev-vdW-DF2": [4.6, 6.1, 7.1], "r²SCAN+rVV10": [5.4, 6.8, 7.7], "optB88-vdW": [3.9, 5.5, 6.6], "RPBE": [3.3, 5.0, 6.2], "range": [2.1, 1.8, 1.5], "range_without_RPBE": [1.5, 1.3, 1.1]}}, "backward": {"rev-vdW-DF2_zero_point_change_to_the_top_eV": -0.06, "rev-vdW-DF2_prefactor_over_the_top_at_300_°C_per_s": "1.2e+13", "log10_rate_constant_per_s": {"rev-vdW-DF2": [1.6, 3.6, 5.1], "r²SCAN+rVV10": [0.5, 2.8, 4.4], "optB88-vdW": [1.2, 3.3, 4.8], "RPBE": [2.0, 4.0, 5.4], "range": [1.5, 1.2, 1.0], "range_without_RPBE": [1.1, 0.8, 0.7]}}}, "in_rev-vdW-DF2": {"apart": {"NH2*": "N to 2 Al", "H*": "H to 1 Al and 2 Ni", "NH*": "N to 2 Al and 1 Ni"}, "along_the_path": {"before": {"eV_against_the_top_on_the_structures_mesh": -0.95, "parting_N1–H3_Å": 1.03, "bonded": "N to 2 Al"}, "top": {"eV_against_the_top_on_the_structures_mesh": 0.0, "parting_N1–H3_Å": 1.41, "bonded": "N to 2 Al and 1 Ni; H to 1 Ni"}, "after": {"eV_against_the_top_on_the_structures_mesh": -0.95, "parting_N1–H3_Å": 3.69, "bonded": "N to 2 Al and 1 Ni; H to 1 Ni"}}, "at_the_top": {"bonds_to_the_slab_Å": {"N1–Al(s)": [1.96, 1.96], "N1–Ni(s)": [2.1], "H3–Ni(s)": [1.68]}, "own_bonds_Å": {"N1–H2": 1.03}, "bader_charge_e": -1.14, "bader_charges_e": {"N1": -1.57, "H2": 0.38, "H3": 0.05}, "work_function_eV": {"clean": 4.89, "with_it": 4.5}, "d_band_centre_of_the_bonded_atoms_when_clean_eV": -1.53, "largest_move_of_a_slab_atom_Å": 0.08, "wavenumbers_cm-1": "1155i 279 352 489 641 703 794 1111 3347", "structure_Å": "N1 0.00 0.00 1.17; H2 -0.19 0.14 2.17; H3 1.15 -0.81 1.03; Al(s) 1.23 0.99 0.01; Al(s) -0.52 -1.49 0.01; Ni(s) -1.34 0.95 -0.13; Ni(s) 2.09 -1.48 -0.19"}}, "run_times": ["a search for a fragment's poses with the learned potential PET-MAD (67 atoms): 60 s on 16 vCPUs (AMD EPYC).", "a search for a step's saddles with the learned potential PET-MAD (67 atoms): 453 s on 16 vCPUs (AMD EPYC).", "rev-vdW-DF2 search for a saddle and its ends in our DFT code, with the learned potential PET-MAD choosing the steps (67 atoms): 519 s on 16 vCPUs (AMD EPYC).", "rev-vdW-DF2 relaxation of a slab in our DFT code (64 atoms): 23 s on 16 vCPUs (AMD EPYC).", "rev-vdW-DF2 single point on a slab in our DFT code, with a search for lower electronic states, 3 runs (64 to 67 atoms): 11 to 148 s each on 16 vCPUs (AMD EPYC).", "r²SCAN+rVV10 single point on a slab in our DFT code, with a search for lower electronic states, 2 runs (64 to 67 atoms): 71 to 102 s each on 16 vCPUs (AMD EPYC).", "optB88-vdW single point on a slab in our DFT code, with a search for lower electronic states, 2 runs (64 to 67 atoms): 18 to 24 s each on 16 vCPUs (AMD EPYC).", "RPBE single point on a slab in our DFT code, with a search for lower electronic states, 2 runs (64 to 67 atoms): 17 to 19 s each on 16 vCPUs (AMD EPYC).", "searches for saddles and their ends with a learned potential, and not DFT (67 atoms): 14 s on one shared H100.", "rev-vdW-DF2 force constants of an adsorbate by finite differences in our DFT code (67 atoms): 117 s on 16 vCPUs (AMD EPYC)."]}